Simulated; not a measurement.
{"material": "amorphous SiO₂/largely crystalline HfO₂ with an oxide layer of Sn", "family": "dipole layers between amorphous silica and largely crystalline hafnia", "design": {"dopant": "Sn", "codopant": null, "share": 50}, "added_cations_1e14_per_cm2": {"Sn": 7.26}, "method": "Learned potentials made this structure. NEP89 quenched the two films, and PET-MAD relaxed them, and then, with every mass set to 25 u, melted the middle of the stack at 5000 K, held it at 3200 K for 4.5 ps, cooled it to 1400 K in 9 ps and then to 100 K, and relaxed it. r²SCAN at 500 eV (PAW, Γ point, dipole correction) then relaxed it for up to 12 steps, towards 0.12 eV/Å. Atoms tagged 0 stayed where the potentials put them, and those tagged 2 moved as one body. The undoped stacks' and crystalline oxides' values were calculated beforehand in the DFT code, with the same PAW files. A threshold shift is the vacuum step of a blank, which is the same stack with a layer of HfO₂, less this stack's.", "check_against_measurements": "This method missed its check: for six elements, differences between mean shifts were 0.32 V off, where 0.25 was allowed and predicting no change gives 0.44. That supports a large change's direction, and not its size. The other quantities are unchecked. No measured shift was compared for Sn.", "limits": "There is no silicon channel, gate metal or fixed charge, and the layer was put at the interface by hand. The potentials have no explicit long-range electrostatics. PET-MAD's energies favour large dipoles more than r²SCAN's do, so it probably exaggerates differences between layers. The slab's free faces can set its gap. The melt's height is fixed by an assumed volume for each oxide, which the added thickness mostly repeats.", "note": "This is one small glass. Its step scatters from glass to glass by 0.6 to 1.2 V, depending on the layer, so only the mean of many is a prediction. A state's shares are as the DFT code divides it among the atoms, and another division would give other shares.", "zero_of_the_shifts": "The blank only adds HfO₂ to HfO₂, which should shift nothing, yet its vacuum step lies 0.26 ± 0.05 V from that of the stack with no layer, for an unknown cause. So the zero of these shifts is unsure by about that much, and those from the blank were mostly more negative than the measured ones. This layer's mean shift is negative from the blank and positive from the stack with no layer, so the calculation doesn't show which way it moves a threshold.", "threshold_shift_of_all_cells_V": {"mean": -0.005, "standard_error": 0.066, "cells": 121, "mean_from_the_stack_with_no_layer": 0.246}, "r2SCAN": {"vacuum_step_hafnia_less_silica_eV": -0.636, "slab_gap_eV": 2.009, "highest_filled_state_shares": {"O": 0.94, "Si": 0.01, "Hf": 0.05, "Sn": 0.0}, "lowest_empty_state_shares": {"O": 0.58, "Si": 0.02, "Hf": 0.04, "Sn": 0.35}, "threshold_shift_V": -1.292, "largest_force_left_eV_per_angstrom": 0.073, "dopants": {"Sn": {"effective_coordination_number": 5.08, "oxygen_bond_angstrom": 2.043, "share_of_its_oxygens_on_Si": 0.27, "share_of_its_oxygens_on_Hf": 0.67}}, "Si_O_Si_bridges": 43, "oxygens_on_one_Si": 10, "O_O_bonds": 0}, "structure_from_the_learned_potentials": {"cell_angstrom": [10.5, 10.5, 29.0], "elements": "O O O O Si O O Si Si Si O O Si O O O O Si Si O O O O O Si Si O Si O O O O O Si Si Si O Si Si Si Si O O O O O O Si O O O O O O O O O O Si Si Si O O Si O O Si O O O Si O O O O O Hf O O Hf O O O O Hf O O O O O O O Hf O Hf O Hf O O Hf O O Hf Hf Hf Hf O Hf Hf O O Hf O O Hf O O O O O O Hf Hf O Hf O O O O O Hf Hf Hf O O Hf O Hf O O Hf O O O O Sn O Sn O Sn O Sn O Sn Sn Sn O O O O O O O Sn O O O O", "tags": "101101000001100010010001011001010111111110001101100101011110111010010001211112222122122111112211122211121112211212122121211121121212222212211222111111111111111111111111", "positions_angstrom": [[0.499, 6.126, 19.124], [8.428, 9.501, 7.211], [1.163, 2.61, 9.48], [0.913, 3.514, 19.904], [6.46, 1.243, 5.734], [6.866, 6.454, 11.37], [7.334, 5.438, 5.451], [0.918, 10.482, 6.249], [5.293, 10.36, 7.979], [8.407, 6.592, 5.91], [3.147, 2.494, 5.818], [6.2, 4.588, 13.202], [6.429, 7.862, 10.714], [2.041, 4.934, 5.788], [6.105, 4.55, 7.701], [6.341, 0.931, 7.327], [5.152, 10.366, 9.553], [0.314, 2.493, 8.061], [7.405, 8.448, 7.906], [1.909, 9.914, 9.801], [0.814, 1.424, 6.971], [8.409, 8.034, 5.079], [5.873, 8.886, 7.518], [4.548, 5.079, 10.016], [0.693, 5.272, 6.655], [5.261, 10.375, 11.156], [10.277, 3.151, 15.136], [3.574, 0.929, 5.863], [9.287, 2.164, 8.454], [5.342, 2.735, 9.409], [3.861, 0.274, 7.338], [3.778, 10.058, 11.718], [2.281, 0.068, 5.351], [0.565, 9.457, 9.016], [1.4, 4.78, 19.025], [10.026, 6.324, 12.14], [10.146, 6.341, 16.422], [0.936, 6.59, 9.472], [9.039, 1.248, 9.751], [7.255, 5.014, 12.061], [2.225, 10.189, 11.354], [7.872, 6.982, 7.402], [10.147, 10.115, 5.3], [5.003, 0.852, 5.064], [6.277, 9.202, 11.666], [0.154, 7.991, 9.444], [0.218, 3.897, 7.32], [6.419, 2.356, 10.564], [1.782, 1.204, 11.667], [9.927, 5.966, 5.884], [1.153, 6.205, 7.883], [4.897, 7.613, 10.197], [7.592, 0.254, 5.074], [1.413, 9.113, 12.296], [3.555, 4.084, 7.828], [7.474, 1.244, 9.996], [2.434, 6.713, 10.064], [7.697, 4.259, 16.128], [0.787, 2.362, 11.075], [6.264, 4.364, 6.069], [3.9, 6.42, 10.661], [9.804, 10.355, 9.479], [7.175, 3.711, 11.037], [4.898, 4.13, 8.742], [9.738, 1.902, 11.049], [6.743, 2.852, 5.62], [3.355, 4.049, 6.202], [0.008, 5.852, 10.608], [0.94, 9.397, 7.453], [4.732, 4.597, 5.514], [8.635, 9.6, 5.602], [7.428, 8.327, 9.522], [4.583, 9.464, 22.12], [3.616, 0.408, 20.19], [8.184, 0.648, 20.228], [2.286, 0.879, 18.134], [4.278, 0.558, 14.851], [7.352, 0.718, 23.88], [2.054, 9.463, 21.914], [0.812, 2.465, 23.502], [7.351, 7.72, 23.892], [6.162, 10.163, 18.309], [7.351, 4.213, 23.886], [4.908, 4.219, 23.928], [4.696, 8.102, 15.68], [4.908, 7.713, 23.931], [4.587, 2.467, 22.115], [8.235, 4.264, 20.326], [8.632, 9.097, 18.114], [5.834, 9.806, 15.276], [3.657, 9.105, 14.163], [5.535, 1.843, 14.099], [6.056, 2.465, 23.509], [9.83, 9.464, 22.123], [1.653, 10.068, 16.484], [0.094, 0.857, 16.832], [4.535, 0.896, 18.392], [4.909, 0.717, 23.931], [7.302, 5.973, 21.931], [6.055, 9.464, 23.512], [8.264, 6.008, 18.033], [8.647, 7.68, 20.224], [6.405, 5.865, 16.794], [0.806, 5.965, 23.505], [7.369, 9.693, 16.562], [2.0, 9.766, 19.788], [4.77, 1.681, 16.556], [3.468, 7.715, 22.4], [6.051, 5.966, 23.512], [0.472, 0.494, 19.994], [7.646, 1.392, 16.127], [8.715, 7.717, 22.413], [3.644, 9.787, 16.717], [7.301, 9.466, 21.927], [7.391, 6.047, 19.858], [4.585, 5.967, 22.112], [10.164, 4.219, 23.933], [6.023, 7.681, 19.856], [2.105, 7.718, 23.878], [0.82, 6.362, 13.12], [9.831, 5.968, 22.119], [7.619, 2.47, 19.686], [7.371, 9.281, 19.762], [1.023, 8.79, 14.92], [3.471, 4.216, 22.397], [3.152, 7.964, 20.169], [4.421, 6.907, 17.281], [2.058, 2.468, 21.914], [5.144, 4.431, 15.919], [2.105, 4.212, 23.871], [0.53, 1.972, 18.708], [3.473, 0.715, 22.397], [8.719, 4.217, 22.412], [10.164, 0.716, 23.931], [9.834, 2.469, 22.119], [0.81, 9.463, 23.504], [6.707, 7.868, 16.727], [8.722, 0.716, 22.409], [2.104, 0.713, 23.868], [3.23, 6.64, 14.936], [9.965, 7.414, 18.051], [2.055, 5.972, 21.918], [10.162, 7.713, 23.936], [7.307, 2.471, 21.925], [9.119, 2.786, 18.214], [4.234, 6.627, 19.196], [0.949, 3.475, 12.228], [10.088, 9.236, 13.561], [2.244, 1.14, 14.913], [2.302, 7.662, 13.539], [3.742, 6.41, 12.312], [4.5, 5.26, 14.075], [5.788, 2.288, 19.066], [9.432, 1.271, 15.284], [1.542, 2.854, 14.029], [6.244, 2.814, 15.64], [5.826, 5.332, 18.781], [5.813, 6.634, 14.861], [2.984, 5.05, 19.304], [1.017, 4.034, 17.533], [3.241, 3.74, 13.988], [8.817, 5.265, 12.51], [5.624, 1.389, 11.603], [9.63, 4.429, 16.801], [9.362, 7.858, 12.353], [1.092, 8.831, 18.038], [8.85, 9.683, 15.148], [10.183, 0.757, 13.533]]}, "structure_after_r2SCAN": {"cell_angstrom": [10.5, 10.5, 29.0], "elements": "O O O O Si O O Si Si Si O O Si O O O O Si Si O O O O O Si Si O Si O O O O O Si Si Si O Si Si Si Si O O O O O O Si O O O O O O O O O O Si Si Si O O Si O O Si O O O Si O O O O O Hf O O Hf O O O O Hf O O O O O O O Hf O Hf O Hf O O Hf O O Hf Hf Hf Hf O Hf Hf O O Hf O O Hf O O O O O O Hf Hf O Hf O O O O O Hf Hf Hf O O Hf O Hf O O Hf O O O O Sn O Sn O Sn O Sn O Sn Sn Sn O O O O O O O Sn O O O O", "tags": "101101000001100010010001011001010111111110001101100101011110111010010001211112222122122111112211122211121112211212122121211121121212222212211222111111111111111111111111", "positions_angstrom": [[0.872, 5.612, 19.058], [8.428, 9.501, 7.211], [1.163, 2.555, 9.491], [1.276, 2.992, 19.838], [6.46, 1.243, 5.734], [6.912, 6.446, 11.355], [7.334, 5.438, 5.451], [0.918, 10.482, 6.249], [5.293, 10.36, 7.979], [8.407, 6.592, 5.91], [3.147, 2.494, 5.818], [6.151, 4.296, 12.842], [6.455, 7.864, 10.734], [2.041, 4.934, 5.788], [6.105, 4.55, 7.701], [6.341, 0.931, 7.327], [5.125, 10.353, 9.558], [0.314, 2.493, 8.061], [7.405, 8.448, 7.906], [2.026, 9.848, 9.81], [0.814, 1.424, 6.971], [8.409, 8.034, 5.079], [5.873, 8.886, 7.518], [4.612, 5.077, 9.999], [0.693, 5.272, 6.655], [5.348, 10.432, 11.149], [10.55, 2.698, 15.166], [3.574, 0.929, 5.863], [9.287, 2.164, 8.454], [5.336, 2.707, 9.347], [3.861, 0.274, 7.338], [3.893, 10.157, 11.84], [2.281, 0.068, 5.351], [0.651, 9.432, 9.033], [1.75, 4.252, 18.94], [10.059, 6.19, 12.073], [10.522, 5.842, 16.343], [0.972, 6.562, 9.466], [9.068, 1.207, 9.728], [7.284, 4.932, 11.896], [2.344, 10.082, 11.374], [7.872, 6.982, 7.402], [10.147, 10.115, 5.3], [5.003, 0.852, 5.064], [6.342, 9.234, 11.654], [0.221, 7.978, 9.489], [0.218, 3.897, 7.32], [6.49, 2.362, 10.437], [1.77, 1.072, 11.685], [9.927, 5.966, 5.884], [1.153, 6.205, 7.883], [4.9, 7.62, 10.282], [7.592, 0.254, 5.074], [1.632, 8.918, 12.275], [3.555, 4.084, 7.828], [7.492, 1.171, 9.91], [2.478, 6.683, 10.03], [7.984, 3.688, 16.004], [0.789, 2.281, 11.08], [6.264, 4.364, 6.069], [3.925, 6.38, 10.654], [9.898, 10.348, 9.468], [7.321, 3.722, 10.753], [4.898, 4.13, 8.742], [9.735, 1.828, 11.065], [6.743, 2.852, 5.62], [3.355, 4.049, 6.202], [0.046, 5.748, 10.537], [0.94, 9.397, 7.453], [4.732, 4.597, 5.514], [8.635, 9.6, 5.602], [7.43, 8.326, 9.519], [4.946, 8.82, 21.973], [3.981, -0.23, 20.042], [8.534, 0.02, 20.07], [2.632, 0.404, 18.022], [4.585, 0.046, 14.691], [7.714, 0.074, 23.733], [2.416, 8.818, 21.767], [1.174, 1.821, 23.355], [7.714, 7.076, 23.744], [6.468, 9.519, 18.183], [7.714, 3.569, 23.739], [5.271, 3.574, 23.781], [4.963, 7.564, 15.579], [5.271, 7.068, 23.784], [4.95, 1.823, 21.968], [8.575, 3.628, 20.18], [8.951, 8.515, 17.954], [6.087, 9.268, 15.193], [3.894, 8.603, 14.091], [5.936, 1.294, 14.02], [6.419, 1.821, 23.362], [10.193, 8.82, 21.976], [1.994, 9.612, 16.404], [0.411, 0.328, 16.812], [4.841, 0.28, 18.244], [5.272, 0.073, 23.784], [7.665, 5.329, 21.784], [6.418, 8.82, 23.365], [8.633, 5.373, 17.879], [9.008, 7.058, 20.047], [6.698, 5.299, 16.639], [1.169, 5.321, 23.358], [7.658, 9.118, 16.448], [2.348, 9.149, 19.682], [4.988, 1.145, 16.423], [3.831, 7.071, 22.253], [6.414, 5.322, 23.365], [0.854, -0.084, 19.902], [7.871, 0.855, 16.209], [9.078, 7.072, 22.266], [3.962, 9.238, 16.685], [7.664, 8.822, 21.78], [7.764, 5.411, 19.714], [4.948, 5.323, 21.965], [10.526, 3.575, 23.786], [6.387, 7.042, 19.726], [2.468, 7.074, 23.731], [0.848, 6.192, 13.053], [10.194, 5.324, 21.972], [7.95, 1.838, 19.547], [7.711, 8.665, 19.621], [1.233, 8.4, 14.86], [3.834, 3.572, 22.25], [3.514, 7.349, 20.034], [4.79, 6.363, 17.184], [2.421, 1.823, 21.767], [5.4, 3.879, 15.787], [2.468, 3.568, 23.724], [0.895, 1.435, 18.667], [3.836, 0.071, 22.25], [9.082, 3.573, 22.264], [10.527, 0.072, 23.784], [10.197, 1.825, 21.972], [1.173, 8.818, 23.357], [7.08, 7.268, 16.495], [9.084, 0.072, 22.262], [2.467, 0.069, 23.721], [3.381, 6.152, 14.888], [10.348, 6.894, 17.967], [2.418, 5.327, 21.771], [10.525, 7.069, 23.788], [7.67, 1.827, 21.778], [9.467, 2.212, 18.109], [4.609, 6.017, 19.09], [1.004, 3.299, 12.301], [10.371, 8.988, 13.484], [2.549, 0.608, 14.83], [2.462, 7.262, 13.521], [3.751, 6.185, 12.264], [4.596, 4.726, 14.027], [6.147, 1.669, 18.862], [9.668, 0.876, 15.396], [1.676, 2.237, 13.887], [6.503, 2.252, 15.631], [6.188, 4.723, 18.628], [5.984, 6.067, 14.735], [3.35, 4.469, 19.158], [1.325, 3.527, 17.471], [3.383, 3.178, 13.875], [8.825, 5.162, 12.427], [5.71, 1.458, 11.538], [9.933, 3.952, 16.778], [9.466, 7.745, 12.263], [1.434, 8.299, 17.931], [9.095, 9.35, 15.007], [10.524, 0.53, 13.622]]}, "run_times": ["melt and quench of 2 cells with the learned potential PET-MAD, 64 runs (168 atoms): 2,210 to 6,397 s each on 4 vCPUs (AMD EPYC, Intel Xeon).", "r²SCAN relaxation, 126 runs (168 atoms): 108 to 1,826 s each on 16 vCPUs (AMD EPYC, Intel Xeon).", "HSE06 single point, 4 runs (168 atoms): 455 to 894 s each on 16 vCPUs (AMD EPYC, Intel Xeon)."]}